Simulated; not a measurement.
{"material": "amorphous SiO₂/largely crystalline HfO₂ with an oxide layer of 75% Bi and 25% La", "family": "dipole layers between amorphous silica and largely crystalline hafnia", "design": {"dopant": "La", "codopant": "Bi", "share": 75}, "added_cations_1e14_per_cm2": {"Bi": 5.44, "La": 1.81}, "method": "Learned potentials made this structure. NEP89 quenched the two films, and PET-MAD relaxed them, and then, with every mass set to 25 u, melted the middle of the stack at 5000 K, held it at 3200 K for 4.5 ps, cooled it to 1400 K in 9 ps and then to 100 K, and relaxed it. r²SCAN at 500 eV (PAW, Γ point, dipole correction) then relaxed it for up to 12 steps, towards 0.12 eV/Å. Atoms tagged 0 stayed where the potentials put them, and those tagged 2 moved as one body. The undoped stacks' and crystalline oxides' values were calculated beforehand in the DFT code, with the same PAW files. A threshold shift is the vacuum step of a blank, which is the same stack with a layer of HfO₂, less this stack's.", "check_against_measurements": "This method missed its check: for six elements, differences between mean shifts were 0.32 V off, where 0.25 was allowed and predicting no change gives 0.44. That supports a large change's direction, and not its size. The other quantities are unchecked. No measured shift was compared for Bi.", "limits": "There is no silicon channel, gate metal or fixed charge, and the layer was put at the interface by hand. The potentials have no explicit long-range electrostatics. PET-MAD's energies favour large dipoles more than r²SCAN's do, so it probably exaggerates differences between layers. The slab's free faces can set its gap. The melt's height is fixed by an assumed volume for each oxide, which the added thickness mostly repeats.", "note": "This is one small glass. Its step scatters from glass to glass by 0.6 to 1.2 V, depending on the layer, so only the mean of many is a prediction. A state's shares are as the DFT code divides it among the atoms, and another division would give other shares.", "zero_of_the_shifts": "The blank only adds HfO₂ to HfO₂, which should shift nothing, yet its vacuum step lies 0.26 ± 0.05 V from that of the stack with no layer, for an unknown cause. So the zero of these shifts is unsure by about that much, and those from the blank were mostly more negative than the measured ones.", "threshold_shift_of_all_cells_V": {"mean": -0.705, "standard_error": 0.06, "cells": 126, "mean_from_the_stack_with_no_layer": -0.448}, "r2SCAN": {"vacuum_step_hafnia_less_silica_eV": 0.644, "slab_gap_eV": 2.917, "highest_filled_state_shares": {"Si": 0.0, "O": 0.93, "Hf": 0.06, "Bi": 0.01, "La": 0.0}, "lowest_empty_state_shares": {"Si": 0.02, "O": 0.45, "Hf": 0.01, "Bi": 0.51, "La": 0.0}, "threshold_shift_V": -1.041, "largest_force_left_eV_per_angstrom": 0.097, "dopants": {"Bi": {"effective_coordination_number": 3.9, "oxygen_bond_angstrom": 2.221, "share_of_its_oxygens_on_Si": 0.5, "share_of_its_oxygens_on_Hf": 0.39}, "La": {"effective_coordination_number": 6.54, "oxygen_bond_angstrom": 2.485, "share_of_its_oxygens_on_Si": 0.5, "share_of_its_oxygens_on_Hf": 0.5}}, "Si_O_Si_bridges": 41, "oxygens_on_one_Si": 14, "O_O_bonds": 0}, "structure_from_the_learned_potentials": {"cell_angstrom": [10.5, 10.5, 31.0], "elements": "Si O O Si Si Si Si O O Si Si O Si O O O O O O Si O O Si O O O O Si O Si O Si O O O O O O Si O O O Si O Si O Si Si O Si O Si Si O O Si O O O O O O O Si O Si O O O O O O O O O O Hf O O O O O O Hf Hf O Hf Hf Hf Hf O Hf O O Hf Hf Hf O O O O O O Hf Hf O O O O O O O Hf O O Hf O O O O O Hf O Hf O O O O O O O Hf O Hf O Hf Hf O O O Hf O Hf Hf O Bi Bi O O Bi Bi O O Bi O O O La O O O O Bi La", "tags": "11100111110010101000110110011010100010101011100001110010100110110111010111121121121111111211121121112122112111212211122121112212122112112111221111111111111111111111", "positions_angstrom": [[7.482, 3.072, 16.694], [4.256, 4.315, 10.955], [4.071, 0.032, 12.268], [3.596, 3.694, 6.83], [5.059, 10.08, 8.65], [7.427, 2.666, 12.477], [4.309, 9.13, 11.455], [9.886, 0.069, 12.583], [8.85, 2.237, 16.831], [1.686, 7.394, 11.944], [6.963, 6.134, 8.418], [6.933, 4.547, 8.708], [0.235, 10.05, 11.32], [4.485, 0.013, 5.44], [10.273, 5.147, 14.27], [4.47, 0.942, 7.954], [3.729, 3.252, 15.59], [0.477, 1.61, 8.097], [4.698, 9.013, 7.502], [1.615, 8.083, 7.289], [4.012, 4.971, 13.519], [10.188, 5.753, 9.57], [4.222, 6.594, 6.783], [0.151, 3.968, 11.622], [7.814, 3.372, 11.055], [10.227, 4.294, 7.439], [6.672, 10.283, 8.817], [2.925, 1.186, 11.766], [2.826, 2.109, 13.052], [5.058, 1.201, 6.437], [8.604, 3.035, 13.512], [3.952, 9.093, 6.039], [9.994, 10.416, 9.924], [4.401, 7.62, 5.502], [2.312, 8.982, 6.08], [0.42, 6.954, 7.217], [3.19, 8.04, 11.859], [8.428, 6.353, 7.715], [4.26, 3.126, 9.832], [5.656, 6.439, 7.525], [0.604, 8.453, 11.378], [4.059, 3.789, 8.378], [3.704, 4.788, 15.115], [2.165, 5.244, 15.224], [7.158, 3.205, 9.577], [4.502, 2.638, 5.986], [7.608, 0.792, 7.918], [0.862, 3.185, 7.914], [8.03, 2.126, 8.789], [6.742, 7.211, 11.404], [7.475, 6.415, 19.625], [0.752, 4.856, 10.429], [9.959, 5.845, 7.956], [2.048, 3.235, 6.814], [8.074, 7.386, 12.259], [10.395, 0.1, 8.351], [6.85, 6.989, 9.807], [1.39, 3.783, 9.341], [3.802, 5.15, 6.182], [4.247, 9.583, 9.925], [1.645, 0.328, 11.354], [8.996, 0.065, 7.489], [8.962, 10.12, 15.343], [5.018, 4.644, 12.322], [0.916, 9.347, 8.09], [0.947, 6.19, 14.771], [5.743, 2.495, 9.873], [5.778, 8.514, 11.752], [6.688, 1.162, 6.602], [1.717, 6.0, 11.115], [2.917, 7.122, 7.698], [5.974, 5.924, 12.086], [4.013, 0.126, 21.584], [0.873, 1.818, 16.153], [7.315, 9.541, 19.173], [6.795, 0.344, 25.56], [3.964, 9.336, 17.685], [2.299, 9.131, 18.792], [8.725, 6.121, 23.92], [1.175, 8.566, 21.03], [3.61, 5.703, 20.931], [9.989, 4.08, 23.179], [4.704, 5.76, 15.918], [5.618, 3.071, 19.532], [2.806, 7.666, 20.367], [9.564, 9.931, 20.685], [0.848, 10.264, 19.729], [5.685, 6.381, 20.702], [0.283, 2.471, 22.017], [5.322, 5.921, 24.43], [3.694, 7.846, 22.143], [5.669, 2.308, 22.554], [7.44, 4.447, 15.846], [3.635, 9.512, 24.388], [2.716, 2.158, 17.068], [10.369, 6.012, 22.621], [7.661, 7.699, 23.214], [1.666, 3.703, 20.867], [1.36, 7.152, 13.53], [1.594, 1.44, 18.683], [6.707, 4.922, 25.404], [1.482, 3.941, 17.868], [0.427, 7.622, 23.684], [5.555, 9.963, 24.37], [5.68, 10.089, 20.563], [9.197, 7.655, 21.85], [7.469, 2.787, 23.47], [6.24, 6.183, 22.64], [6.031, 9.959, 14.855], [6.704, 8.342, 21.384], [2.047, 2.584, 23.305], [6.739, 4.236, 20.859], [2.799, 0.656, 23.132], [6.12, 7.991, 24.54], [9.68, 2.716, 20.115], [8.519, 8.261, 19.997], [9.98, 5.526, 20.677], [6.44, 0.376, 22.753], [4.681, 4.208, 23.407], [9.515, 4.608, 18.092], [3.568, 6.652, 24.932], [2.978, 4.184, 22.449], [4.668, 8.124, 19.633], [10.398, 2.536, 18.116], [8.604, 9.378, 23.831], [9.948, 0.912, 23.275], [5.102, 0.186, 18.669], [8.96, 2.508, 25.509], [5.661, 8.277, 16.974], [1.896, 5.747, 22.897], [4.515, 1.398, 23.956], [0.31, 6.142, 17.965], [5.007, 5.159, 19.033], [8.237, 1.036, 24.39], [0.401, 6.892, 16.106], [10.274, 9.411, 22.608], [8.361, 4.163, 24.605], [3.927, 2.952, 18.439], [1.297, 0.845, 21.378], [6.334, 1.569, 20.634], [2.518, 7.779, 23.688], [1.514, 9.711, 23.436], [8.522, 4.512, 19.898], [2.889, 4.437, 19.411], [3.619, 0.544, 16.458], [0.24, 3.084, 13.492], [4.953, 8.028, 14.898], [9.806, 7.683, 18.57], [6.387, 1.993, 16.198], [6.452, 6.144, 17.2], [8.019, 9.765, 13.41], [3.239, 8.494, 15.976], [7.321, 7.1, 15.263], [8.016, 5.634, 13.966], [10.012, 0.172, 18.056], [4.261, 3.111, 21.119], [7.166, 3.502, 18.274], [4.897, 1.415, 14.398], [3.327, 1.939, 10.388], [2.046, 6.282, 18.958], [5.997, 3.452, 12.92], [6.985, 1.136, 12.683], [0.393, 10.189, 16.181], [7.282, 10.383, 17.073]]}, "structure_after_r2SCAN": {"cell_angstrom": [10.5, 10.5, 31.0], "elements": "Si O O Si Si Si Si O O Si Si O Si O O O O O O Si O O Si O O O O Si O Si O Si O O O O O O Si O O O Si O Si O Si Si O Si O Si Si O O Si O O O O O O O Si O Si O O O O O O O O O O Hf O O O O O O Hf Hf O Hf Hf Hf Hf O Hf O O Hf Hf Hf O O O O O O Hf Hf O O O O O O O Hf O O Hf O O O O O Hf O Hf O O O O O O O Hf O Hf O Hf Hf O O O Hf O Hf Hf O Bi Bi O O Bi Bi O O Bi O O O La O O O O Bi La", "tags": "11100111110010101000110110011010100010101011100001110010100110110111010111121121121111111211121121112122112111212211122121112212122112112111221111111111111111111111", "positions_angstrom": [[7.415, 3.453, 16.641], [4.329, 4.415, 10.912], [4.052, 0.094, 12.268], [3.596, 3.694, 6.83], [5.059, 10.08, 8.65], [7.454, 2.794, 12.496], [4.308, 9.204, 11.443], [9.894, -0.008, 12.574], [8.772, 2.61, 16.854], [1.713, 7.454, 11.854], [6.963, 6.134, 8.418], [6.933, 4.547, 8.708], [0.239, 10.06, 11.286], [4.485, 0.013, 5.44], [10.273, 5.341, 14.288], [4.47, 0.942, 7.954], [3.738, 3.568, 15.514], [0.477, 1.61, 8.097], [4.698, 9.013, 7.502], [1.615, 8.083, 7.289], [4.049, 5.198, 13.432], [10.2, 5.77, 9.56], [4.222, 6.594, 6.783], [0.17, 4.053, 11.633], [7.84, 3.43, 11.04], [10.227, 4.294, 7.439], [6.672, 10.283, 8.817], [2.89, 1.24, 11.784], [2.772, 2.165, 13.068], [5.058, 1.201, 6.437], [8.608, 3.207, 13.533], [3.952, 9.093, 6.039], [9.976, 10.456, 9.91], [4.401, 7.62, 5.502], [2.312, 8.982, 6.08], [0.42, 6.954, 7.217], [3.226, 8.078, 11.828], [8.428, 6.353, 7.715], [4.282, 3.173, 9.851], [5.656, 6.439, 7.525], [0.67, 8.487, 11.193], [4.059, 3.789, 8.378], [3.734, 5.097, 15.032], [2.194, 5.538, 15.149], [7.167, 3.211, 9.586], [4.502, 2.638, 5.986], [7.608, 0.792, 7.918], [0.862, 3.185, 7.914], [8.03, 2.126, 8.789], [6.791, 7.354, 11.335], [7.423, 6.892, 19.551], [0.775, 4.888, 10.419], [9.959, 5.845, 7.956], [2.048, 3.235, 6.814], [8.145, 7.587, 12.125], [10.395, 0.1, 8.351], [6.851, 7.065, 9.745], [1.39, 3.783, 9.341], [3.802, 5.15, 6.182], [4.205, 9.636, 9.907], [1.625, 0.386, 11.332], [8.996, 0.065, 7.489], [8.991, 10.508, 15.301], [5.077, 4.803, 12.275], [0.916, 9.347, 8.09], [0.932, 6.421, 14.717], [5.75, 2.504, 9.879], [5.799, 8.63, 11.685], [6.688, 1.162, 6.602], [1.765, 6.041, 11.056], [2.917, 7.122, 7.698], [6.061, 6.052, 12.03], [4.005, 0.601, 21.508], [0.823, 2.274, 16.096], [7.324, 10.012, 19.138], [6.785, 0.848, 25.485], [3.991, 9.741, 17.662], [2.309, 9.614, 18.747], [8.715, 6.624, 23.845], [1.178, 9.043, 20.989], [3.598, 6.173, 20.85], [9.979, 4.584, 23.103], [4.705, 6.088, 15.838], [5.553, 3.523, 19.468], [2.781, 8.13, 20.302], [9.573, 10.391, 20.602], [0.856, 10.742, 19.681], [5.647, 6.888, 20.666], [0.264, 2.969, 21.965], [5.312, 6.424, 24.354], [3.709, 8.3, 22.069], [5.663, 2.827, 22.482], [7.4, 4.786, 15.75], [3.625, 10.015, 24.313], [2.683, 2.589, 17.026], [10.356, 6.516, 22.557], [7.651, 8.202, 23.138], [1.629, 4.218, 20.81], [1.302, 7.321, 13.425], [1.55, 1.932, 18.643], [6.697, 5.425, 25.328], [1.409, 4.419, 17.816], [0.417, 8.125, 23.609], [5.545, 10.466, 24.294], [5.679, 10.573, 20.517], [9.191, 8.149, 21.783], [7.459, 3.29, 23.395], [6.254, 6.667, 22.568], [6.022, 10.274, 14.938], [6.687, 8.822, 21.318], [2.037, 3.087, 23.229], [6.672, 4.704, 20.785], [2.789, 1.159, 23.057], [6.11, 8.494, 24.465], [9.638, 3.197, 20.051], [8.529, 8.711, 19.926], [9.903, 6.018, 20.606], [6.43, 0.88, 22.677], [4.671, 4.711, 23.331], [9.43, 5.066, 18.029], [3.558, 7.155, 24.856], [2.963, 4.684, 22.393], [4.644, 8.592, 19.572], [10.351, 3.006, 18.071], [8.594, 9.881, 23.756], [9.938, 1.416, 23.2], [5.109, 0.638, 18.591], [8.95, 3.011, 25.434], [5.656, 8.581, 16.975], [1.886, 6.25, 22.822], [4.505, 1.901, 23.881], [0.263, 6.559, 17.906], [4.985, 5.666, 18.926], [8.227, 1.54, 24.315], [0.395, 7.203, 16.01], [10.269, 9.91, 22.551], [8.351, 4.667, 24.53], [3.874, 3.453, 18.354], [1.285, 1.344, 21.312], [6.309, 2.053, 20.56], [2.508, 8.283, 23.612], [1.504, 10.214, 23.361], [8.469, 4.975, 19.842], [2.838, 4.921, 19.347], [3.53, 0.943, 16.453], [0.234, 3.284, 13.563], [4.946, 8.359, 14.896], [9.774, 8.135, 18.462], [6.339, 2.356, 16.153], [6.408, 6.493, 17.234], [8.012, 9.887, 13.469], [3.247, 8.906, 15.949], [7.382, 7.477, 15.128], [8.023, 5.916, 13.946], [10.03, 0.585, 17.991], [4.214, 3.594, 21.045], [7.077, 3.962, 18.188], [4.849, 1.661, 14.394], [3.328, 2.022, 10.432], [1.984, 6.756, 18.914], [6.013, 3.592, 12.895], [7.026, 1.266, 12.7], [0.421, 10.607, 16.14], [7.326, 10.811, 17.041]]}, "run_times": ["melt and quench of 2 cells with the learned potential PET-MAD, 64 runs (164 atoms): 2,636 to 8,797 s each on 4 vCPUs (AMD EPYC, Intel Xeon).", "r²SCAN relaxation, 127 runs (164 atoms): 116 to 1,249 s each on 16 vCPUs (AMD EPYC, Intel Xeon).", "HSE06 single point, 4 runs (164 atoms): 659 to 1,110 s each on 16 vCPUs (Intel Xeon)."]}